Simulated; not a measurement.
{"formula": "La3Zn2Ge4", "space_group": "C2/m", "property": "optical response and colour of a metal", "method": {"name": "r²SCAN", "program": "dft", "known_error": "In our tests on 21 metals, its reflectance near 633 nm missed the measured one by 4 percentage points in the median, but by 19 to 28 in copper, TiN and AuAl₂, and in an earlier test by 38 in VN."}, "notes": ["The spectrum is that of independent particles, without local fields or spin–orbit coupling. The free electrons' damping isn't calculated, but taken as 0.1 eV. The transitions between bands are smeared by 0.1 eV, and their lifetimes, which would smooth peaks and dips, are left out.", "A reflectance is a flat surface's at normal incidence, and the colour is that of its mirror reflection in daylight. They and ε are means over polarisations. The film is free-standing and has that mean ε, and the sunlight is AM1.5G. The sphere is far smaller than the wavelength, and a value for a range is a mean over photon energy.", "r²SCAN misplaces the f levels of La, so the transitions from or to them are unreliable.", "The lowest plasmon is taken as the first energy at which ε₁ rises through zero with an ε₂ under 2, or under 5 if that zero is sharp. The strongest peak of energy loss can lie far higher. Over 8 eV ε₁ often grazes zero, so the plasmon can be many eV wide, and another zero could have counted. Its energy hasn't been tested against measurement."], "caution": "The crystal's structure or ground state is in some doubt; see the notes after the results.", "values": {"unscreened_plasma_energy_of_free_electrons_eV": 2.45, "least_unscreened_plasma_energy_over_polarisations_eV": 1.92, "polarisation_of_plasmon_and_onset": "in the direction in which the crystal conducts best", "lowest_plasmon_eV": 13.74, "interband_onset_eV": null, "reflectance_percent": {"450 nm": 52, "550 nm": 50, "633 nm": 51, "650 nm": 52}, "permittivity_at_633_nm": {"ε1": 5.0, "ε2": 21}, "interband_ε2": {"0.5 eV": 35, "0.75 eV": 34, "1 eV": 30, "1.25 eV": 28, "1.5 eV": 26, "2 eV": 21, "3 eV": 19, "5 eV": 8.4}, "colour_CIELAB": {"L*": 76, "a*": 1, "b*": -2, "C*": 2}, "sunlight_absorbed_by_an_opaque_piece_percent": 47, "daylight_through_a_10_nm_film_percent": 22, "width_of_hyperbolic_range_eV": 0.0, "absorption_of_a_small_sphere_in_water_um2_per_um3": {"400 to 700 nm": 12, "700 to 1350 nm": 4.4}, "mean_interband_ε2_from_800_to_2500_nm": 31}, "structure": {"cell": {"a": 11.702, "b": 4.282, "c": 8.802, "beta": 111.03}, "sites": [["La", "2a", 0, 0, 0], ["La", "4i", 0.3825, 0, 0.3166], ["Zn", "4i", 0.3129, 0, 0.6655], ["Ge", "4i", 0.1027, 0, 0.3927], ["Ge", "4i", 0.2828, 0, 0.9439]], "relaxed_in": "r²SCAN", "starting_structure": "a calculated one from the Alexandria database"}, "ground_state": {"method": "r²SCAN", "program": "dft", "energy_above_hull_meV_per_atom": 53, "magnetic_order": "none"}, "notes_on_the_results": {"notes": ["The free electrons' plasma energy is 2.45 eV (2.8 along b, 2.5 at 6° from c and 1.9 nearly perpendicular to the bc plane). The plasmon is given for light polarised in the direction in which the crystal conducts best. That polarisation's ε₁ first rises through zero at 0.38 eV, but with an ε₂ of 48 that is too damped to count as a plasmon. The lowest zero that is sharp, or has little loss, is the plasmon at 13.74 eV.", "Up to 8 eV, the mean ε₂ of the transitions between bands has a local peak of 37 at 0.6 eV. For light polarised in the direction in which the crystal conducts best, the ε₂ of the transitions between bands is already over 1 at 0.3 eV, the lowest energy that is looked at, so no onset is given. A clear window, in which it stays under 1 just above the plasmon, is looked for only where the plasmon lies under 5 eV.", "At 633 nm, depending on the polarisation, the reflectance runs from 48 to 54%, a contrast of 5 points by the unrounded values.", "The absorption of a small sphere of it in water has no strong, clear peak between 0.5 and 5 eV, but rises to 64 μm² per μm³ by 5 eV. The sphere's plasmon needs ε₁ near −3.5 and a small ε₂.", "From 2.79 eV to 3.63 eV, ε₁ is negative for one polarisation and positive for another, and that is the widest of several such stretches. But to count as hyperbolic it has to be larger in size than ε₂ in both, and no such range is 0.05 eV wide. Within that stretch it comes nearest at 3.08 eV, where ε is −3.4 + 19i along b and 2.0 + 16i at 11° from a.", "The remaining notes are on the crystal's structure and ground state.", "The crystal lies 53 meV per atom above another structure of this formula, one from Alexandria in space group C2/m too but with its atoms arranged differently."]}, "run_times": {"this_property": ["r²SCAN single point with independent-particle optics (9 atoms, 288 k-points, 152 bands, k·p interpolation between the k-points): 2.6 min on 4 vCPUs (Intel Xeon)."]}}